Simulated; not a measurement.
{"formula": "ScZrPtZn", "space_group": "Pmmm", "property": "electric field gradients and quadrupole couplings", "method": {"name": "r²SCAN", "program": "dft", "known_error": "These runs use's own PAW data, which differ from the ground state's."}, "notes": ["The gradients are for atoms at rest. Vzz is the tensor's principal value of largest size. A coupling is the size of eQVzz/h, for the isotope's tabulated quadrupole moment Q (Stone, IAEA, INDC(NDS)-0833, 2021).", "Spin–orbit coupling is left out, which can move the gradients at and beside Pt. In our tests it moved some heavy elements' by next to nothing, and Bi's in Bi₂Se₃ by over half.", "We haven't compared a gradient at Pt with measurement, so the known error doesn't cover it."], "caution": "Some of these results are doubtful; see the notes after them.", "values": {"sites": {"Sc": {"Vzz_1e21_V_per_m2": -2.94, "asymmetry": 0.14, "isotope": "45Sc", "quadrupole_coupling_size_MHz": 15.6, "highest_NQR_line_MHz": 3.34}, "Zr": {"Vzz_1e21_V_per_m2": 6.17, "asymmetry": 0.09, "isotope": "91Zr", "quadrupole_coupling_size_MHz": 26.2, "highest_NQR_line_MHz": 7.86}, "Pt": {"Vzz_1e21_V_per_m2": 13.7, "asymmetry": 0.35, "Vzz_axis": "along a"}, "Zn": {"Vzz_1e21_V_per_m2": 2.74, "asymmetry": 0.79, "isotope": "67Zn", "quadrupole_coupling_size_MHz": 8.1, "highest_NQR_line_MHz": 2.21}}}, "structure": {"cell": {"a": 3.396, "b": 4.61, "c": 4.663}, "sites": [["Sc", "1a", 0, 0, 0], ["Zr", "1g", 0, 0.5, 0.5], ["Pt", "1d", 0.5, 0, 0.5], ["Zn", "1f", 0.5, 0.5, 0]], "relaxed_in": "r²SCAN", "starting_structure": "a calculated one from the Alexandria database"}, "ground_state": {"method": "r²SCAN", "program": "dft", "energy_above_hull_meV_per_atom": 71, "magnetic_order": "none"}, "notes_on_the_results": {"notes": ["By Löwdin's projections in the DFT code, Pt's d orbitals hold 8.96 electrons, and dxy + dx²−y² − (dxz + dyz)/2 − dz² is −0.01, with z along the axis of Vzz. These counts move charge from anions to cations, so they compare only between sites with like neighbours, and to about 0.03 electron. A positive imbalance makes Vzz more positive, but uneven p orbitals, which aren't counted, often outweigh it.", "The gradient at Pt is what is left of large parts that cancel.", "At Sc, Zr and Zn, a coarser mesh of k-points may change the gradient by up to a quarter, or by 0.04 × 10²¹ V/m² where it is small."]}, "run_times": {"this_property": ["r²SCAN single point with electric field gradients (4 atoms, 13,294 k-points): 3.4 min on 4 vCPUs (Intel Xeon).", "r²SCAN single point with electric field gradients on a coarser k-mesh as a check (4 atoms, 5,304 k-points): 70 s on 4 vCPUs (Intel Xeon).", "r²SCAN single point (4 atoms, 2,800 k-points): 34 s on 4 vCPUs (AMD EPYC).", "Together these used 21 vCPU-minutes."]}}